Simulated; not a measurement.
{"formula": "C8H20I4N2O2Pb", "space_group": "C2/c", "property": "relaxed structure and formation energy", "method": {"name": "r²SCAN+rVV10", "program": "dft", "known_error": "On molecular and organic crystals with hydrogen in our tests, none with a Hubbard U, it put 14 formation energies 0.1 eV per atom below their measured enthalpies, and made volumes 5% too small, on average. Its competing phases and elements may have used any of our builds. Put on one zero, their energies agreed within 0.13 meV per atom in nine of ten, but about one magnetic run in fifty ended in another state."}, "notes": ["A learned potential took the relaxation's first steps, and DFT finished it. No distortion of lower symmetry was looked for, except any that an order of spins or orbitals brings, so the crystal may be unstable against one.", "The values with spin–orbit coupling rest on a further run, with no atom moved. All the others leave it out.", "The hull is built from a list of measured and predicted phases of these elements, in the same method. Most of those were relaxed by a learned potential and then loosely by DFT, which in a few left the potential's cell as it was.", "Without spin–orbit coupling, which lowers free atoms of Tl, Pb, Bi and Po, the cohesive energy is too high.", "The formation energy leaves out zero-point energy, which matters with so much hydrogen, and in our tests those of compounds rich in N–H bonds lay 0.06 to 0.19 eV per atom below their measured enthalpies.", "An organic compound can lie far above the hull and still keep, since its bonds change only over high barriers.", "The groups are judged by their atoms' distances, and leave out bonds to metals.", "A label such as H1 counts that element's sites, in the structure's order.", "The formation energy is relative to N₂ molecules, H₂ molecules, fcc Pb, graphite, O₂ molecules and solid I₂.", "Our list of phases has no other structure of this formula, so none was compared.", "The gap in r²SCAN+rVV10 is typically 20 to 30% too narrow, by our tests.", "With spin–orbit coupling a gap in r²SCAN+rVV10 is usually too narrow, so it needn't be nearer the real one than the gap without."], "caution": "Some of these results are doubtful; see the notes after them.", "values": {"formation_energy_eV_per_atom": -0.332, "energy_above_hull_meV_per_atom": 132, "cohesive_energy_eV_per_atom": 3.92, "band_gap_eV": 2.24, "gap_is_direct": true, "least_direct_gap_eV": 2.24, "density_g_per_cm3": 3.18, "volume_Å3_per_atom": 12.58, "magnetic_order": "none", "formation_energy_with_spin_orbit_eV_per_atom": -0.324, "band_gap_with_spin_orbit_eV": 1.32, "least_direct_gap_with_spin_orbit_eV": 1.32, "covalent_groups_of_non_metals_per_formula_unit": {"C4H10NO": 2}, "dimensions_of_bonding": 2, "is_polar": false, "nearest_neighbours_Å": {"N–H": 1.03, "H–C": 1.09, "C–O": 1.42, "H–I": 2.64, "Pb–I": 3.19}, "neighbours": {"N": "2 H at 1.03 Å (108° apart) and 2 C at 1.50 Å (C–N–C 112°)", "H1, H3, H4, H5, H6, H7, H9 and H10": "1 C at 1.09 to 1.10 Å", "H2 and H8": "1 N at 1.03 Å, facing 1 I at 2.64 to 2.65 Å (N–H···I 145 to 155°)", "Pb": "6 I (2 at 3.19, 2 at 3.20 and 2 at 3.21 Å) [PbI₆ octahedron, angles 86 to 101°]", "C1 and C2": "2 H at 1.09 Å (109° apart), 1 N at 1.50 Å and 1 C at 1.51 Å (N–C–C 109°)", "C3 and C4": "2 H at 1.09 to 1.10 Å (108° apart), 1 O at 1.42 Å and 1 C at 1.51 Å (O–C–C 111°)", "O": "2 C at 1.42 Å (110° apart)", "I1": "2 H at 2.64 and 2.65 Å (bonded to other atoms) and 1 Pb at 3.21 Å", "I2": "1 H at 3.08 Å (bonded to another atom) and 2 Pb at 3.19 and 3.20 Å (Pb–I–Pb 173°)"}, "lowest_mixture_of_other_formulas": [{"formula": "NH4I", "space_group": "P4/nmm", "share_of_atoms": 0.324, "formation_energy_eV_per_atom": -0.499, "structure_is_from": "the Materials Project"}, {"formula": "CH4", "space_group": "I-43m", "share_of_atoms": 0.27, "formation_energy_eV_per_atom": -0.258, "structure_is_from": "the Materials Project"}, {"formula": "H2O", "space_group": "R-3", "share_of_atoms": 0.162, "formation_energy_eV_per_atom": -1.067, "structure_is_from": "the Materials Project"}, {"formula": "C", "share_of_atoms": 0.162}, {"formula": "PbI2", "space_group": "P6_3mc", "share_of_atoms": 0.081, "formation_energy_eV_per_atom": -0.732, "structure_is_from": "the Materials Project"}], "energy_above_that_mixture_meV_per_atom": 132}, "measured": ["Measured at 100 K: a = 9.392 Å, b = 8.673 Å, c = 23.215 Å and β = 94.57° (Li et al., Chemistry of Materials, 2022; COD 4004061). The relaxed volume is 1.2% smaller. In the measured cell, the relaxed fractional coordinates put every atom but H within 0.06 Å of its measured place, and every H within 0.18 Å. A measured place of H is often rough, above all where it was found with X-rays, which hardly see H and put it too near the atom that it is bonded to.", "Measured: volume 12.74 Å³/atom (100 K, diffraction)."], "structure": {"cell": {"a": 9.364, "b": 8.667, "c": 23.023, "beta": 94.58}, "sites": [["N", "8f", 0.0821, 0.2147, 0.1111], ["H", "8f", 0.007, 0.0988, 0.183], ["H", "8f", 0.0395, 0.318, 0.1243], ["H", "8f", 0.0662, 0.0223, 0.6273], ["H", "8f", 0.0848, 0.1775, 0.5246], ["H", "8f", 0.1194, 0.3177, 0.0309], ["H", "8f", 0.1386, 0.1133, 0.0335], ["H", "8f", 0.1422, 0.2964, 0.4681], ["H", "8f", 0.1884, 0.2117, 0.127], ["H", "8f", 0.1984, 0.0269, 0.8763], ["H", "8f", 0.2064, 0.1768, 0.3813], ["Pb", "4e", 0, 0.6085, 0.25], ["C", "8f", 0.0057, 0.0817, 0.136], ["C", "8f", 0.0737, 0.2104, 0.046], ["C", "8f", 0.081, 0.1924, 0.4775], ["C", "8f", 0.1451, 0.0743, 0.3924], ["O", "8f", 0.1448, 0.06, 0.4539], ["I", "8f", 0.0537, 0.3962, 0.8896], ["I", "8f", 0.2372, 0.3427, 0.2514]], "relaxed_in": "r²SCAN+rVV10", "before_relaxation": {"source": "a measured one from the Crystallography Open Database", "space_group": "C2/c", "cell": {"a": 9.392, "b": 8.673, "c": 23.215, "beta": 94.57}, "sites": [["N", "8f", 0.0844, 0.2171, 0.1114], ["H", "8f", 0.0061, 0.0974, 0.1776], ["H", "8f", 0.048, 0.305, 0.1232], ["H", "8f", 0.0577, 0.0102, 0.6283], ["H", "8f", 0.0831, 0.189, 0.5186], ["H", "8f", 0.1171, 0.3049, 0.0322], ["H", "8f", 0.1297, 0.1248, 0.0343], ["H", "8f", 0.13, 0.2888, 0.4662], ["H", "8f", 0.176, 0.211, 0.1243], ["H", "8f", 0.1888, 0.0103, 0.8768], ["H", "8f", 0.1922, 0.1725, 0.3831], ["Pb", "4e", 0, 0.6092, 0.25], ["C", "8f", 0.0077, 0.0845, 0.1361], ["C", "8f", 0.0764, 0.213, 0.0465], ["C", "8f", 0.0787, 0.1972, 0.4768], ["C", "8f", 0.1411, 0.0783, 0.3922], ["O", "8f", 0.1429, 0.0632, 0.4534], ["I", "8f", 0.0515, 0.3935, 0.8877], ["I", "8f", 0.2375, 0.3473, 0.2506]]}}, "notes_on_the_results": {"notes": ["Through its 6 I, Pb shares corners with 4 Pb (Pb–I–Pb 173°). That count leaves out N, C and O.", "The strongest bonds, judged by their lengths, form layers and separate C₄H₁₀ON groups, and the shortest contact between those is H–O at 2.37 Å. That joins two of one kind of part, and not parts of different kinds. Between atoms other than H it is C–O at 3.26 Å.", "No moments survive from a start with parallel spins.", "The band gap is direct, at the zone-boundary point k = (1, 0, 0). Here k is in the reciprocal axes of the conventional cell.", "Its band edges weren't searched for again with spin–orbit coupling, so its gap with that may be too wide."]}, "run_times": {"relaxation_and_ground_state": ["The learned potential PET-MAD, first guess at the structure, which DFT may not use (74 atoms): 65 s on 4 vCPUs (AMD EPYC).", "r²SCAN+rVV10 single point, 2 runs (74 atoms): 8 s (9 k-points) and 18 s (15 k-points, spin-polarised) on 16 vCPUs (AMD EPYC).", "r²SCAN+rVV10 relaxation, 2 runs (74 atoms): 25 s (50 k-points, 2 steps) and 39 s (15 k-points, 11 steps) on 16 vCPUs (AMD EPYC).", "r²SCAN+rVV10 single point with band energies, 6 runs (74 atoms, 15 k-points): from 17 s (bands at 12 k-points) to 45 s (bands at 51 k-points) on 16 vCPUs (AMD EPYC), summing to 2.6 min.", "r²SCAN+rVV10+SOC single point with band energies (74 atoms, 9 k-points, bands at 10 k-points): 33 s on 16 vCPUs (AMD EPYC).", "Together these used 78 vCPU-minutes."]}}